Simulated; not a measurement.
{"formula": "Fe3B7O13I", "space_group": "R3c", "property": "Bader charges", "method": {"name": "r²SCAN+U (U = 2.5 eV on Fe), with Bader's analysis of the density", "program": "our DFT code", "known_error": "In our tests on over 100 crystals, our DFT code's and VASP's mean charges of an element differed by 0.01 e in the median, and by about 0.3 e at most, in perchlorates, where our DFT code's match a calculation with all the electrons."}, "notes": ["A Bader charge is not an oxidation state: in a salt it's usually smaller, and in an alloy it also counts how the atoms share the space.", "Our own script averages the atoms' charges, and gives any maximum of the density on a bond between two like atoms of a non-metal or metalloid to those atoms.", "The values leave out spin–orbit coupling.", "The remaining notes are on the crystal's structure and ground state.", "In our tests on oxides, the gap in r²SCAN with a U missed measured ones by 0.5 eV on average, and was about as often too wide as too narrow.", "r²SCAN+U can choose the wrong magnetic order, or give one to a crystal that really has none."], "values": {"mean_charges_e": {"Fe": 1.46, "B": 2.44, "O": -1.6, "I": -0.57}, "mean_basin_volumes_Å3": {"Fe": 11.0, "B": 1.2, "O": 11.8, "I": 35.5}}, "structure": {"cell": {"a": 8.674, "c": 21.238}, "sites": [["Fe", "18b", 0.0216, 0.5107, 0], ["B", "6a", 0, 0, 0.1021], ["B", "18b", 0.0038, 0.5007, 0.2515], ["B", "18b", 0.0995, 0.2022, 0.4738], ["O", "6a", 0, 0, 0.4901], ["O", "18b", 0.0018, 0.1593, 0.6061], ["O", "18b", 0.0224, 0.2217, 0.9152], ["O", "18b", 0.0294, 0.4442, 0.6904], ["O", "18b", 0.0767, 0.379, 0.1316], ["I", "6a", 0, 0, 0.2568]], "relaxed_in": "r²SCAN+U (U = 2.5 eV on Fe)", "starting_structure": "a calculated one from the Materials Project"}, "ground_state": {"method": "r²SCAN+U", "program": "our DFT code", "energy_above_hull_meV_per_atom": 0, "magnetic_order": "antiferromagnetic"}, "run_times": {"this_property": ["Our DFT code, r²SCAN+U single point with Bader charges (48 atoms, 108 k-points, spin-polarised): 7.3 min on 16 vCPUs (AMD EPYC)."]}}